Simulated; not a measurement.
{"formula": "La3CuZn2", "space_group": "Cmmm", "property": "optical response and colour of a metal", "method": {"name": "r²SCAN", "program": "dft", "known_error": "In our tests on 21 metals, its reflectance near 633 nm missed the measured one by 4 percentage points in the median, but by 19 to 28 in copper, TiN and AuAl₂, and in an earlier test by 38 in VN."}, "notes": ["The spectrum is that of independent particles, without local fields or spin–orbit coupling. The free electrons' damping isn't calculated, but taken as 0.1 eV. The transitions between bands are smeared by 0.1 eV, and their lifetimes, which would smooth peaks and dips, are left out.", "A reflectance is a flat surface's at normal incidence, and the colour is that of its mirror reflection in daylight. They and ε are means over polarisations. The film is free-standing and has that mean ε, and the sunlight is AM1.5G. The sphere is far smaller than the wavelength, and a value for a range is a mean over photon energy. The dip is the lowest clear local minimum from 390 to 750 nm, and its place is only rough.", "r²SCAN misplaces the f levels of La, so the transitions from or to them are unreliable.", "The lowest plasmon is taken as the first energy at which ε₁ rises through zero with an ε₂ under 2, or under 5 if that zero is sharp. The strongest peak of energy loss can lie far higher. Over 8 eV ε₁ often grazes zero, so the plasmon can be many eV wide, and another zero could have counted. Its energy hasn't been tested against measurement."], "structure": {"cell": {"a": 5.262, "b": 15.736, "c": 3.716}, "sites": [["La", "2a", 0, 0, 0], ["La", "4i", 0, 0.3402, 0], ["Cu", "2c", 0.5, 0, 0.5], ["Zn", "4j", 0, 0.1756, 0.5]], "relaxed_in": "r²SCAN", "starting_structure": "a calculated one from the Alexandria database"}, "values": {"unscreened_plasma_energy_of_free_electrons_eV": 3.83, "least_unscreened_plasma_energy_over_polarisations_eV": 3.74, "polarisation_of_plasmon_and_onset": "none, as they are those of the mean ε", "lowest_plasmon_eV": 11.69, "interband_onset_eV": null, "reflectance_percent": {"450 nm": 61, "550 nm": 60, "633 nm": 57, "650 nm": 57}, "permittivity_at_633_nm": {"ε1": -3.3, "ε2": 20}, "dip_in_reflectance": {"wavelength_nm": 650, "reflectance_percent": 57}, "interband_ε2": {"0.5 eV": 63, "0.75 eV": 30, "1 eV": 26, "1.25 eV": 29, "1.5 eV": 26, "2 eV": 20, "3 eV": 8.1, "5 eV": 6.6}, "plasmonic_quality_−ε1/ε2_at_633_nm": 0.16, "colour_CIELAB": {"L*": 82, "a*": -3, "b*": 0, "C*": 3}, "sunlight_absorbed_by_an_opaque_piece_percent": 38, "daylight_through_a_10_nm_film_percent": 23, "width_of_hyperbolic_range_eV": 0.0, "absorption_of_a_small_sphere_in_water_um2_per_um3": {"400 to 700 nm": 21, "700 to 1350 nm": 5.6}, "mean_interband_ε2_from_800_to_2500_nm": 31}, "ground_state": {"method": "r²SCAN", "program": "dft", "energy_above_hull_meV_per_atom": 19, "magnetic_order": "none"}, "notes_on_the_results": {"notes": ["The free electrons' plasma energy is 3.83 eV (3.9 along a, 3.8 along b and 3.7 along c). With the transitions between bands, the lowest plasmon lies at 11.69 eV, where the mean ε₁ rises through zero and ε₂, with the free electrons' part, is 0.36.", "The mean ε₂ of the transitions between bands is already over 1 at 0.3 eV, the lowest energy that is looked at, so no onset is given. A clear window, in which it stays under 1 just above the plasmon, is looked for only where the plasmon lies under 5 eV.", "The absorption of a small sphere of it in water has no strong, clear peak between 0.5 and 5 eV, but rises to 73 μm² per μm³ by 5 eV. The sphere's plasmon needs ε₁ near −3.5 and a small ε₂."]}, "run_times": {"this_property": ["r²SCAN single point with independent-particle optics (6 atoms, 384 k-points, 192-point k-mesh for the optics, 120 bands, k·p interpolation between the k-points): 80 s on 4 vCPUs (Intel Xeon)."]}}